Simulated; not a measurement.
{"formula": "Cu2ZnSnS4", "space_group": "I-4", "property": "relaxed structure and ground state", "method": {"name": "r²SCAN0", "program": "dft", "in_general": "The crystal is relaxed with density functional theory in a plane-wave PAW code, using r²SCAN0, a hybrid of r²SCAN with a quarter of exact exchange, with spin. DFT starts from a learned potential's guess (PET-MAD or PET-OMat) where that lies near the starting structure, and from the starting structure too where the guess goes far. A few collinear magnetic orders are tried wherever a moment survives, and the relaxation keeps the starting symmetry unless such an order lowers it. All this is at 0 K, for perfectly ordered crystals, without zero-point energy, spin–orbit coupling, a Hubbard U or long-range dispersion forces. Here r²SCAN relaxes each crystal first and searches its magnetic orders. r²SCAN0 then relaxes it again on a coarser k-mesh, and its energy is corrected to the usual mesh by the change that r²SCAN shows between the two. In HSE06, where we tested it, that leaves an error of about 2 meV per atom in an insulator, and up to 20 in a metal. Where both functionals give a crystal no moments and a gap of over 0.15 eV, and r²SCAN shows that the coarser mesh displaces its structure, that is corrected in the same way."}, "structure": {"cell": {"a": 5.424, "c": 10.81}, "sites": [["Cu", "2a", 0, 0, 0], ["Cu", "2c", 0, 0.5, 0.25], ["Zn", "2b", 0, 0, 0.5], ["Sn", "2d", 0, 0.5, 0.75], ["S", "8g", 0.2451, 0.2574, 0.3779]], "relaxed_in": "r²SCAN0", "starting_structure": "a measured one from the Crystallography Open Database", "before_relaxation": {"space_group": "I-4", "cell": {"a": 5.434, "c": 10.85}, "sites": [["Cu", "2a", 0, 0, 0], ["Cu", "2c", 0, 0.5, 0.25], ["Zn", "2b", 0, 0, 0.5], ["Sn", "2d", 0, 0.5, 0.75], ["S", "8g", 0.2434, 0.2562, 0.3782]]}}, "values": {"volume_Å3_per_atom": 19.88, "density_g_per_cm3": 4.59, "formation_energy_eV_per_atom": -0.674, "band_gap_eV": 2.41, "least_direct_gap_eV": 2.41, "magnetic_order": "none"}, "measured": ["Measured at 293 K: a = 5.434 Å and c = 10.850 Å (Choubrac et al., Inorganic Chemistry, 2012; COD 4328658). The relaxed volume is 0.7% smaller. In the measured cell, the relaxed fractional coordinates put every atom within 0.02 Å of its measured place."], "notes_on_the_results": {"notes": ["Relaxed Cu₂ZnSnS₄: space group I-4, 8 atoms in the primitive cell, 19.88 Å³ per atom, 4.59 g/cm³", "Neighbours: Cu1 has 4 S at 2.32 Å [CuS₄ tetrahedron]. Cu2 has 4 S at 2.33 Å [CuS₄ tetrahedron]. Zn has 4 S at 2.34 Å [ZnS₄ tetrahedron]. Sn has 4 S at 2.40 Å [SnS₄ tetrahedron]. S has 2 Cu at 2.32 and 2.33 Å, 1 Zn at 2.34 Å and 1 Sn at 2.40 Å. The shortest Cu–Cu distance is 3.83 Å, Cu–Zn 3.83 Å, Cu–Sn 3.83 Å and Zn–Sn 3.83 Å.", "Formation energy: −0.674 eV per atom, from fcc Cu (space group Fm-3m), hcp Zn (space group P6_3/mmc), grey Sn (space group Fd-3m) and orthorhombic S₈ (space group Fddd).", "Magnetism: no moments. No lower state with moments came from a search in r²SCAN, or from a start with high spins in r²SCAN0.", "r²SCAN had relaxed the crystal to 19.83 Å³ per atom.", "Band gap (r²SCAN0): 2.41 eV, direct, at Γ. On this structure r²SCAN's gap is 0.64 eV, and direct."]}, "run_times": {"this_calculation": ["r²SCAN single point, 5 runs (8 atoms): from 6 s (4×4×4 k-mesh) to 12 s (245 k-points) on 4 vCPUs, summing to 42 s.", "r²SCAN relaxation (8 atoms, 128 k-points, 4 steps): 16 s on 4 vCPUs (Intel Xeon Platinum 8488C).", "r²SCAN0 single point, 3 runs (8 atoms): from 14 s (4×4×4 k-mesh) to 38 s (4×4×4 k-mesh, spin-polarised) on 16 vCPUs, summing to 77 s.", "r²SCAN0 single point, 2 runs (8 atoms, 4×4×4 k-mesh): 23 s and 2.1 min (spin-polarised) on 16 vCPUs (AMD EPYC).", "PBEsol+U single point (8 atoms, 16 k-points, spin-polarised): 3 s on 4 vCPUs (AMD EPYC 9R45).", "r²SCAN0 relaxation (8 atoms, 4×4×4 k-mesh, 5 steps): 60 s on 16 vCPUs (Intel Xeon).", "r²SCAN single point with band energies, 2 runs (8 atoms, 128 k-points): 14 s (bands at 3 k-points) and 18 s (bands at 126 k-points) on 4 vCPUs (AMD EPYC).", "r²SCAN0 single point with band energies (8 atoms, 5×5×5 k-mesh, bands at 1 k-point): 28 s on 16 vCPUs (AMD EPYC).", "Together these used 90 vCPU-minutes."]}}